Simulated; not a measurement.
{"material": "amorphous Mg₀.₈Al₀.₂O₁.₁ on Ge", "family": "amorphous insulators on silicon, germanium and other cubic channels", "design": {"channel": "Ge", "host": "Mg", "guest": "Al", "share": 0.2, "nitrogen": 0}, "what": "one periodic stack of amorphous Mg₀.₈Al₀.₂O₁.₁ and Ge(001), with two interfaces", "formula": "Al16Mg64Ge88O104", "method": "A stack is periodic, with two abrupt interfaces on Ge(001), and has no native oxide, interlayer, hydrogen or fixed charge. The insulator has just enough extra anions to take the electrons of the faces' cut bonds. The insulator was melted and quenched between the faces by the learned potential PET-MAD, with every mass set to 25 u, under restraints that keep the channel whole, its back bonds free of anions, the anions apart and the film unpolarised. Then r²SCAN relaxed it for up to about eight steps at one k-point, with the channel's inner planes held, and lined up the two sides by the potentials at their atoms. The insulator's edges are medians over 6 cells of the glass alone, which PET-MAD quenched and r²SCAN relaxed. They are from PBE0 with 1/ε∞ of exact exchange, in one snapshot of PET-MAD's zero-point and 300 K vibrations. The channel's edges are HSE06's at r²SCAN's lattice, with the valence edge raised as spin–orbit coupling raises r²SCAN's. The code is our DFT code, but for the channel's lattice and spin–orbit shift and the glass's ε∞, which are VASP's.", "check_against_measurements": {"summary": "This method failed its check, against internal photoemission from one group on 12 channels and photoemission from seven groups on silicon. Between channels, a change in the insulator's conduction edge over the channel's valence edge was 0.68 eV off (root mean square), where 0.5 was allowed and predicting no change gives 0.70. A change of insulator was 0.69 eV off for electrons, against 0.64, and 0.87 for holes, against 0.92. Without silica, both were about twice as far off as predicting no change. Against internal photoemission, the conduction edges of insulators other than silica lay 0.5 eV too low on silicon, on average, and 0.5 eV too high on germanium. Barriers for holes were 0.7 eV too high on average, and Al₂O₃'s and HfO₂'s on silicon 0.9 to 2.3 eV too high. Nine of the alloy channels weren't compared, SiGe among them. The channel's gap, which the barrier for electrons subtracts, is unchecked, as are the density, the permittivity and the bonds.", "properties": {}}, "caveats": ["The potential feels no long-range field, and it sets where the ions near the interface end up, and so the interface's dipole. Melting eight pairs again in r²SCAN moved their mean barriers by up to 0.7 eV, and the standard errors leave that out.", "A stack has a gap if r²SCAN gives it over 0.3 eV at its one k-point. The others are averaged in, and the mean is unsound if they are the majority.", "By our own rule, a cell is partly crystallised if its cations' strongest Bragg peak is over half a perfect crystal's. Glassy ones have 0.15 to 0.4 of it, and some lie between.", "The hybrid's gaps of these glasses can miss those of real films by about 2 eV either way. Silica's is 9.9 eV against a measured 8.9 (Afanas'ev and Stesmans, 2000)."], "this_stack": {"electron_barrier_ev": 2.637, "hole_barrier_ev": 2.814, "r2scan_gap_at_one_k_point_ev": 0.943}, "mean_of_all_stacks": {"electron_barrier_ev": 2.696, "hole_barrier_ev": 2.753, "percent_with_a_gap": 80.0}, "partly_crystallised": false, "strongest_bragg_peak_of_the_cations": 0.145, "mean_atom_of_the_channel_faces": {"bonds_to_insulator_anions": 2.0, "bonds_to_insulator_cations": 0.125, "bonds_along_the_face": 0.0, "share_with_under_four_bonds": 0.0}, "largest_force_left_ev_angstrom": 0.039, "quench_ps": 14.1, "structure_from_learned_potential": {"lattice_angstrom": [[11.361, 0.0, 0.0], [0.0, 11.361, 0.0], [0.0, 0.0, 34.176]], "sites_fractional": [["Ge", 0.0223, 0.0326, 0.4174], ["Ge", 0.2497, 0.2452, 0.4143], ["Ge", 0.9802, 0.4814, 0.4223], ["Ge", 0.2816, 0.7698, 0.4204], ["Ge", 0.5002, 0.9779, 0.418], ["Ge", 0.7802, 0.2592, 0.4121], ["Ge", 0.5256, 0.5269, 0.4119], ["Ge", 0.74, 0.7293, 0.4066], ["Ge", 0.1255, 0.382, 0.3771], ["Ge", 0.3854, 0.1208, 0.3766], ["Ge", 0.1307, 0.8776, 0.3801], ["Ge", 0.3775, 0.6324, 0.3736], ["Ge", 0.6298, 0.3717, 0.3751], ["Ge", 0.8915, 0.1293, 0.3697], ["Ge", 0.6259, 0.8743, 0.3703], ["Ge", 0.8851, 0.6142, 0.3732], ["Ge", 0.0096, 0.2594, 0.3311], ["Ge", 0.2522, 0.0, 0.3348], ["Ge", 0.0064, 0.7526, 0.3353], ["Ge", 0.251, 0.5033, 0.3342], ["Ge", 0.5025, 0.2494, 0.3339], ["Ge", 0.7545, 0.0034, 0.3322], ["Ge", 0.4996, 0.7523, 0.3305], ["Ge", 0.7512, 0.4979, 0.3324], ["Ge", 0.125, 0.125, 0.2909], ["Ge", 0.375, 0.375, 0.2909], ["Ge", 0.125, 0.625, 0.2909], ["Ge", 0.375, 0.875, 0.2909], ["Ge", 0.625, 0.125, 0.2909], ["Ge", 0.875, 0.375, 0.2909], ["Ge", 0.625, 0.625, 0.2909], ["Ge", 0.875, 0.875, 0.2909], ["Ge", 0.0, 0.0, 0.2493], ["Ge", 0.25, 0.25, 0.2493], ["Ge", 0.0, 0.5, 0.2493], ["Ge", 0.25, 0.75, 0.2493], ["Ge", 0.5, 0.0, 0.2493], ["Ge", 0.75, 0.25, 0.2493], ["Ge", 0.5, 0.5, 0.2493], ["Ge", 0.75, 0.75, 0.2493], ["Ge", 0.125, 0.375, 0.2078], ["Ge", 0.375, 0.125, 0.2078], ["Ge", 0.125, 0.875, 0.2078], ["Ge", 0.375, 0.625, 0.2078], ["Ge", 0.625, 0.375, 0.2078], ["Ge", 0.875, 0.125, 0.2078], ["Ge", 0.625, 0.875, 0.2078], ["Ge", 0.875, 0.625, 0.2078], ["Ge", 0.0, 0.25, 0.1662], ["Ge", 0.25, 0.0, 0.1662], ["Ge", 0.0, 0.75, 0.1662], ["Ge", 0.25, 0.5, 0.1662], ["Ge", 0.5, 0.25, 0.1662], ["Ge", 0.75, 0.0, 0.1662], ["Ge", 0.5, 0.75, 0.1662], ["Ge", 0.75, 0.5, 0.1662], ["Ge", 0.125, 0.125, 0.1247], ["Ge", 0.375, 0.375, 0.1247], ["Ge", 0.125, 0.625, 0.1247], ["Ge", 0.375, 0.875, 0.1247], ["Ge", 0.625, 0.125, 0.1247], ["Ge", 0.875, 0.375, 0.1247], ["Ge", 0.625, 0.625, 0.1247], ["Ge", 0.875, 0.875, 0.1247], ["Ge", 0.0054, 0.9933, 0.0823], ["Ge", 0.2561, 0.2488, 0.0825], ["Ge", 0.0036, 0.4935, 0.0829], ["Ge", 0.2522, 0.7529, 0.082], ["Ge", 0.5053, 0.9968, 0.082], ["Ge", 0.762, 0.245, 0.0836], ["Ge", 0.5025, 0.499, 0.0827], ["Ge", 0.7522, 0.7522, 0.0821], ["Ge", 0.1326, 0.3717, 0.0401], ["Ge", 0.3928, 0.1337, 0.0415], ["Ge", 0.1374, 0.8817, 0.0381], ["Ge", 0.3875, 0.6366, 0.0414], ["Ge", 0.6428, 0.3786, 0.0453], ["Ge", 0.8909, 0.123, 0.0405], ["Ge", 0.6297, 0.8758, 0.0379], ["Ge", 0.8875, 0.6297, 0.0438], ["Ge", 0.055, 0.2077, 0.9984], ["Ge", 0.2741, 0.0113, 0.9992], ["Ge", 0.0282, 0.7295, 0.0004], ["Ge", 0.2463, 0.5224, 0.0045], ["Ge", 0.542, 0.2462, 0.0016], ["Ge", 0.7393, 0.0261, 0.0004], ["Ge", 0.5262, 0.7333, 0.9938], ["Ge", 0.7447, 0.5227, 0.0047], ["O", 0.3894, 0.6941, 0.5951], ["O", 0.7959, 0.1891, 0.682], ["Mg", 0.2458, 0.8527, 0.5176], ["O", 0.9633, 0.1553, 0.8166], ["Al", 0.562, 0.0583, 0.7822], ["O", 0.838, 0.2735, 0.7607], ["Mg", 0.1479, 0.5765, 0.5779], ["O", 0.559, 0.2117, 0.7817], ["Al", 0.6064, 0.7668, 0.637], ["Mg", 0.8342, 0.7606, 0.6465], ["Mg", 0.5333, 0.3978, 0.627], ["O", 0.8166, 0.2763, 0.9117], ["Al", 0.0365, 0.8148, 0.8106], ["O", 0.1365, 0.1383, 0.4315], ["Mg", 0.0433, 0.5844, 0.7817], ["O", 0.0978, 0.3098, 0.8783], ["O", 0.7796, 0.4859, 0.5176], ["O", 0.6413, 0.5042, 0.7966], ["Mg", 0.7247, 0.6191, 0.5597], ["O", 0.6531, 0.6126, 0.4291], ["Mg", 0.5769, 0.3151, 0.5547], ["Mg", 0.8852, 0.11, 0.9238], ["O", 0.6058, 0.3766, 0.6772], ["Mg", 0.2071, 0.2119, 0.7066], ["O", 0.5793, 0.1124, 0.6577], ["Mg", 0.8104, 0.2199, 0.5867], ["O", 0.4045, 0.8617, 0.4328], ["Mg", 0.2512, 0.6896, 0.8505], ["O", 0.6578, 0.2788, 0.6067], ["Al", 0.139, 0.1881, 0.6305], ["Mg", 0.4846, 0.1957, 0.91], ["O", 0.7492, 0.9514, 0.5097], ["O", 0.2547, 0.2268, 0.8137], ["O", 0.3636, 0.1446, 0.7254], ["Mg", 0.1166, 0.1686, 0.8436], ["Mg", 0.7803, 0.7818, 0.501], ["O", 0.6251, 0.6118, 0.989], ["O", 0.942, 0.0154, 0.46], ["O", 0.7843, 0.1988, 0.5308], ["Mg", 0.9134, 0.2887, 0.7091], ["Mg", 0.325, 0.3171, 0.585], ["O", 0.2087, 0.0779, 0.8829], ["O", 0.5496, 0.805, 0.8711], ["Mg", 0.8669, 0.8562, 0.9261], ["Mg", 0.1648, 0.5661, 0.9258], ["Mg", 0.3915, 0.2682, 0.7719], ["Mg", 0.348, 0.0757, 0.8436], ["O", 0.0744, 0.5539, 0.6268], ["O", 0.5296, 0.4761, 0.5761], ["Mg", 0.9303, 0.1083, 0.7588], ["O", 0.7139, 0.6811, 0.6131], ["O", 0.0929, 0.8012, 0.7624], ["Al", 0.3978, 0.5585, 0.5714], ["O", 0.7939, 0.8143, 0.4448], ["O", 0.2053, 0.8071, 0.6611], ["Mg", 0.9642, 0.8359, 0.7277], ["Mg", 0.8985, 0.0689, 0.5166], ["O", 0.3842, 0.8156, 0.7264], ["Mg", 0.2355, 0.4419, 0.6465], ["Al", 0.8651, 0.5778, 0.7125], ["Mg", 0.4221, 0.4363, 0.9256], ["Mg", 0.9955, 0.7894, 0.5605], ["Al", 0.7175, 0.6147, 0.7702], ["O", 0.5978, 0.336, 0.4972], ["Mg", 0.142, 0.3101, 0.7747], ["O", 0.6505, 0.9764, 0.8137], ["O", 0.291, 0.4842, 0.9573], ["Al", 0.41, 0.8394, 0.5813], ["Mg", 0.5766, 0.4318, 0.8482], ["O", 0.3504, 0.9434, 0.963], ["O", 0.9373, 0.703, 0.6907], ["O", 0.5763, 0.0028, 0.462], ["Mg", 0.568, 0.8015, 0.7188], ["Mg", 0.3833, 0.0807, 0.545], ["O", 0.2442, 0.8253, 0.8894], ["Al", 0.9085, 0.3016, 0.8058], ["O", 0.3739, 0.7099, 0.8091], ["O", 0.2818, 0.4792, 0.5925], ["O", 0.8531, 0.9673, 0.7356], ["O", 0.6952, 0.8505, 0.6718], ["Mg", 0.5645, 0.5315, 0.6988], ["Mg", 0.4524, 0.5582, 0.7921], ["Mg", 0.637, 0.5281, 0.4885], ["O", 0.0029, 0.5212, 0.9082], ["O", 0.239, 0.0323, 0.5144], ["O", 0.2489, 0.1126, 0.6573], ["Mg", 0.1763, 0.1683, 0.4876], ["Al", 0.1378, 0.9383, 0.883], ["O", 0.0241, 0.4098, 0.8046], ["O", 0.143, 0.7159, 0.5408], ["O", 0.8695, 0.3703, 0.4397], ["O", 0.9888, 0.9635, 0.5513], ["O", 0.5715, 0.5326, 0.8992], ["O", 0.5198, 0.6886, 0.6717], ["O", 0.8753, 0.6937, 0.5369], ["O", 0.7774, 0.3217, 0.832], ["O", 0.7112, 0.5889, 0.7185], ["Mg", 0.7773, 0.3276, 0.4948], ["Mg", 0.2941, 0.3667, 0.8537], ["O", 0.3824, 0.3192, 0.6388], ["Mg", 0.4411, 0.6854, 0.4968], ["Mg", 0.075, 0.4894, 0.8567], ["Mg", 0.9389, 0.5463, 0.5158], ["O", 0.1366, 0.6232, 0.9833], ["Mg", 0.4034, 0.8824, 0.9119], ["O", 0.7547, 0.7251, 0.9114], ["Al", 0.7401, 0.2268, 0.8704], ["Mg", 0.5076, 0.8241, 0.8133], ["O", 0.5439, 0.8757, 0.6054], ["O", 0.9572, 0.7442, 0.9557], ["O", 0.3456, 0.2921, 0.903], ["O", 0.0344, 0.5486, 0.4646], ["Al", 0.2894, 0.5034, 0.7293], ["Mg", 0.6822, 0.3286, 0.7798], ["O", 0.2019, 0.5784, 0.7625], ["Mg", 0.6235, 0.0358, 0.6035], ["O", 0.1862, 0.1316, 0.9783], ["O", 0.0421, 0.1982, 0.5221], ["Mg", 0.7524, 0.8903, 0.7786], ["O", 0.4259, 0.4127, 0.8204], ["O", 0.2559, 0.5691, 0.6836], ["O", 0.422, 0.9943, 0.7974], ["O", 0.9854, 0.966, 0.9], ["O", 0.056, 0.2052, 0.7363], ["Al", 0.0545, 0.3156, 0.5565], ["O", 0.7961, 0.4777, 0.9582], ["O", 0.079, 0.4616, 0.5384], ["O", 0.4397, 0.5288, 0.737], ["O", 0.6022, 0.2881, 0.8815], ["Mg", 0.1029, 0.6736, 0.665], ["O", 0.4707, 0.0401, 0.8857], ["O", 0.0769, 0.674, 0.8309], ["O", 0.3517, 0.5526, 0.5214], ["O", 0.528, 0.3216, 0.9559], ["Mg", 0.9838, 0.4188, 0.6396], ["Mg", 0.9133, 0.0007, 0.8451], ["Mg", 0.8726, 0.611, 0.9289], ["Mg", 0.5787, 0.9076, 0.5193], ["O", 0.5537, 0.06, 0.5479], ["O", 0.0631, 0.0578, 0.6168], ["O", 0.115, 0.3113, 0.6598], ["O", 0.9477, 0.3196, 0.5936], ["Mg", 0.1854, 0.5902, 0.4996], ["O", 0.2895, 0.2875, 0.4622], ["Al", 0.603, 0.694, 0.9045], ["Mg", 0.624, 0.9716, 0.8693], ["Mg", 0.1274, 0.0668, 0.558], ["O", 0.8104, 0.9879, 0.9571], ["O", 0.9503, 0.8342, 0.615], ["Mg", 0.419, 0.3719, 0.4942], ["Mg", 0.3479, 0.7215, 0.6762], ["O", 0.9148, 0.4499, 0.6911], ["O", 0.7419, 0.1708, 0.4521], ["O", 0.1758, 0.2354, 0.582], ["O", 0.8784, 0.6078, 0.7648], ["Mg", 0.6431, 0.1326, 0.503], ["Mg", 0.7658, 0.9854, 0.4541], ["Mg", 0.265, 0.7428, 0.7628], ["Mg", 0.3931, 0.9821, 0.7387], ["O", 0.2383, 0.5305, 0.8744], ["Mg", 0.7122, 0.0191, 0.6949], ["O", 0.2627, 0.7246, 0.4694], ["O", 0.8892, 0.8623, 0.8114], ["Mg", 0.2093, 0.954, 0.6358], ["Mg", 0.1947, 0.2138, 0.9192], ["O", 0.4087, 0.2592, 0.5412], ["O", 0.2631, 0.3532, 0.7376], ["O", 0.5852, 0.9802, 0.7369], ["O", 0.6411, 0.7516, 0.7736], ["Mg", 0.4158, 0.1712, 0.6697], ["Al", 0.6691, 0.2435, 0.6598], ["Mg", 0.6773, 0.3848, 0.9274], ["O", 0.0979, 0.9398, 0.8331], ["O", 0.6364, 0.133, 0.9819], ["Mg", 0.9665, 0.3556, 0.9157], ["O", 0.5037, 0.7533, 0.9431], ["O", 0.012, 0.2252, 0.9493], ["O", 0.3034, 0.9547, 0.5861], ["O", 0.6231, 0.694, 0.5125], ["O", 0.4755, 0.5165, 0.4605], ["Al", 0.9338, 0.9804, 0.6012], ["O", 0.8002, 0.0529, 0.6035], ["O", 0.4197, 0.8355, 0.5282], ["O", 0.7727, 0.0745, 0.8753]]}, "structure_after_r2scan": {"lattice_angstrom": [[11.361, 0.0, 0.0], [0.0, 11.361, 0.0], [0.0, 0.0, 34.176]], "sites_fractional": [["Ge", 0.0015, 0.0282, 0.4168], ["Ge", 0.2288, 0.2357, 0.4145], ["Ge", 0.9754, 0.4859, 0.4178], ["Ge", 0.2725, 0.7721, 0.4194], ["Ge", 0.4855, 0.9792, 0.414], ["Ge", 0.7757, 0.2646, 0.4135], ["Ge", 0.5128, 0.5279, 0.4124], ["Ge", 0.7272, 0.7251, 0.4047], ["Ge", 0.1204, 0.3798, 0.3761], ["Ge", 0.3715, 0.1222, 0.3756], ["Ge", 0.1189, 0.8769, 0.3804], ["Ge", 0.3698, 0.6334, 0.3733], ["Ge", 0.6209, 0.3713, 0.3769], ["Ge", 0.8786, 0.1313, 0.3697], ["Ge", 0.6159, 0.8725, 0.3691], ["Ge", 0.8762, 0.6169, 0.3712], ["Ge", 0.0048, 0.2554, 0.3307], ["Ge", 0.2452, 0.9966, 0.3343], ["Ge", 0.0023, 0.7507, 0.3339], ["Ge", 0.2484, 0.5002, 0.3332], ["Ge", 0.4981, 0.248, 0.3337], ["Ge", 0.7495, 1.0, 0.3316], ["Ge", 0.4947, 0.7478, 0.3294], ["Ge", 0.7451, 0.4934, 0.3322], ["Ge", 0.125, 0.125, 0.2909], ["Ge", 0.375, 0.375, 0.2909], ["Ge", 0.125, 0.625, 0.2909], ["Ge", 0.375, 0.875, 0.2909], ["Ge", 0.625, 0.125, 0.2909], ["Ge", 0.875, 0.375, 0.2909], ["Ge", 0.625, 0.625, 0.2909], ["Ge", 0.875, 0.875, 0.2909], ["Ge", 0.0, 0.0, 0.2493], ["Ge", 0.25, 0.25, 0.2493], ["Ge", 0.0, 0.5, 0.2493], ["Ge", 0.25, 0.75, 0.2493], ["Ge", 0.5, 0.0, 0.2493], ["Ge", 0.75, 0.25, 0.2493], ["Ge", 0.5, 0.5, 0.2493], ["Ge", 0.75, 0.75, 0.2493], ["Ge", 0.125, 0.375, 0.2078], ["Ge", 0.375, 0.125, 0.2078], ["Ge", 0.125, 0.875, 0.2078], ["Ge", 0.375, 0.625, 0.2078], ["Ge", 0.625, 0.375, 0.2078], ["Ge", 0.875, 0.125, 0.2078], ["Ge", 0.625, 0.875, 0.2078], ["Ge", 0.875, 0.625, 0.2078], ["Ge", 0.0, 0.25, 0.1662], ["Ge", 0.25, 0.0, 0.1662], ["Ge", 0.0, 0.75, 0.1662], ["Ge", 0.25, 0.5, 0.1662], ["Ge", 0.5, 0.25, 0.1662], ["Ge", 0.75, 0.0, 0.1662], ["Ge", 0.5, 0.75, 0.1662], ["Ge", 0.75, 0.5, 0.1662], ["Ge", 0.125, 0.125, 0.1247], ["Ge", 0.375, 0.375, 0.1247], ["Ge", 0.125, 0.625, 0.1247], ["Ge", 0.375, 0.875, 0.1247], ["Ge", 0.625, 0.125, 0.1247], ["Ge", 0.875, 0.375, 0.1247], ["Ge", 0.625, 0.625, 0.1247], ["Ge", 0.875, 0.875, 0.1247], ["Ge", 0.0032, 0.9939, 0.0827], ["Ge", 0.2523, 0.2502, 0.0828], ["Ge", 0.0021, 0.4937, 0.0832], ["Ge", 0.2487, 0.7532, 0.0823], ["Ge", 0.5013, 0.9986, 0.0828], ["Ge", 0.7578, 0.2479, 0.0842], ["Ge", 0.4981, 0.5016, 0.0834], ["Ge", 0.7489, 0.7526, 0.0826], ["Ge", 0.1265, 0.3697, 0.0394], ["Ge", 0.3817, 0.1286, 0.0421], ["Ge", 0.128, 0.876, 0.0376], ["Ge", 0.3781, 0.6328, 0.0412], ["Ge", 0.6305, 0.3748, 0.0459], ["Ge", 0.8819, 0.1211, 0.0421], ["Ge", 0.6209, 0.8737, 0.039], ["Ge", 0.878, 0.6236, 0.0446], ["Ge", 0.0391, 0.207, 0.9992], ["Ge", 0.2606, 0.0088, 0.9996], ["Ge", 0.0136, 0.7238, 0.0008], ["Ge", 0.2373, 0.5205, 0.0035], ["Ge", 0.5277, 0.2414, 0.0031], ["Ge", 0.7299, 0.0239, 0.0031], ["Ge", 0.517, 0.7303, 0.9952], ["Ge", 0.7335, 0.5166, 0.0061], ["O", 0.3339, 0.6676, 0.5987], ["O", 0.7477, 0.1644, 0.6833], ["Mg", 0.2143, 0.8365, 0.5159], ["O", 0.9269, 0.1419, 0.818], ["Al", 0.5272, 0.0403, 0.7806], ["O", 0.7938, 0.2524, 0.7616], ["Mg", 0.0963, 0.5591, 0.5769], ["O", 0.5116, 0.1935, 0.7788], ["Al", 0.5723, 0.736, 0.6367], ["Mg", 0.8009, 0.7434, 0.6444], ["Mg", 0.4831, 0.3728, 0.6296], ["O", 0.7947, 0.2664, 0.912], ["Al", 0.999, 0.7944, 0.8117], ["O", 0.1174, 0.1294, 0.4326], ["Mg", 0.0038, 0.5725, 0.7808], ["O", 0.0721, 0.3013, 0.8782], ["O", 0.7495, 0.4654, 0.518], ["O", 0.6077, 0.4857, 0.7955], ["Mg", 0.7102, 0.5998, 0.5598], ["O", 0.6377, 0.6147, 0.4287], ["Mg", 0.5261, 0.2877, 0.557], ["Mg", 0.8639, 0.102, 0.924], ["O", 0.5576, 0.3512, 0.6796], ["Mg", 0.1566, 0.1866, 0.7057], ["O", 0.529, 0.0889, 0.6582], ["Mg", 0.7641, 0.194, 0.5891], ["O", 0.3883, 0.87, 0.434], ["Mg", 0.2183, 0.6786, 0.8514], ["O", 0.612, 0.2562, 0.6087], ["Al", 0.0891, 0.1678, 0.6297], ["Mg", 0.4539, 0.1829, 0.9102], ["O", 0.6942, 0.9191, 0.5088], ["O", 0.2225, 0.2218, 0.8115], ["O", 0.3131, 0.111, 0.7239], ["Mg", 0.0849, 0.1653, 0.8419], ["Mg", 0.7377, 0.7574, 0.4975], ["O", 0.6216, 0.6156, 0.9916], ["O", 0.9148, 0.0059, 0.4582], ["O", 0.7393, 0.1689, 0.5332], ["Mg", 0.8659, 0.2686, 0.7094], ["Mg", 0.2805, 0.2959, 0.5847], ["O", 0.1784, 0.0686, 0.8799], ["O", 0.5221, 0.7933, 0.871], ["Mg", 0.8455, 0.8506, 0.9272], ["Mg", 0.1402, 0.5554, 0.9264], ["Mg", 0.3442, 0.2302, 0.7651], ["Mg", 0.3196, 0.0626, 0.8425], ["O", 0.0272, 0.5331, 0.6268], ["O", 0.47, 0.4443, 0.5789], ["Mg", 0.8903, 0.0899, 0.7601], ["O", 0.6835, 0.6548, 0.613], ["O", 0.0499, 0.7668, 0.7632], ["Al", 0.3468, 0.5353, 0.5727], ["O", 0.7806, 0.8022, 0.4446], ["O", 0.1611, 0.7863, 0.6626], ["Mg", 0.9251, 0.8105, 0.728], ["Mg", 0.8771, 0.0767, 0.5117], ["O", 0.346, 0.788, 0.726], ["Mg", 0.1858, 0.4196, 0.6458], ["Al", 0.8212, 0.5606, 0.7111], ["Mg", 0.4009, 0.4264, 0.9215], ["Mg", 0.9588, 0.7795, 0.5544], ["Al", 0.6792, 0.5984, 0.7697], ["O", 0.5531, 0.3372, 0.5026], ["Mg", 0.1034, 0.3086, 0.7725], ["O", 0.6266, 0.9755, 0.8124], ["O", 0.2791, 0.4866, 0.9559], ["Al", 0.3607, 0.81, 0.5838], ["Mg", 0.563, 0.4231, 0.8502], ["O", 0.3376, 0.9535, 0.9613], ["O", 0.8972, 0.6835, 0.6893], ["O", 0.5712, 0.0266, 0.4527], ["Mg", 0.5307, 0.7772, 0.7185], ["Mg", 0.3446, 0.0529, 0.5478], ["O", 0.218, 0.8169, 0.8902], ["Al", 0.8678, 0.2864, 0.8057], ["O", 0.3353, 0.692, 0.8088], ["O", 0.2271, 0.4557, 0.5907], ["O", 0.8178, 0.9447, 0.7366], ["O", 0.6561, 0.8292, 0.6697], ["Mg", 0.5229, 0.5085, 0.7003], ["Mg", 0.4156, 0.5371, 0.7949], ["Mg", 0.598, 0.5068, 0.4948], ["O", 0.9772, 0.5125, 0.9098], ["O", 0.2019, 0.0137, 0.5156], ["O", 0.1966, 0.0908, 0.6568], ["Mg", 0.1565, 0.1602, 0.4893], ["Al", 0.1104, 0.9278, 0.8811], ["O", 0.9819, 0.3956, 0.8049], ["O", 0.1089, 0.7032, 0.5387], ["O", 0.8673, 0.3808, 0.4338], ["O", 0.9425, 0.9554, 0.5478], ["O", 0.559, 0.526, 0.9017], ["O", 0.4805, 0.6629, 0.6706], ["O", 0.8451, 0.6762, 0.5316], ["O", 0.7373, 0.3072, 0.8327], ["O", 0.6677, 0.577, 0.7179], ["Mg", 0.7235, 0.3036, 0.5], ["Mg", 0.2611, 0.3561, 0.8555], ["O", 0.3314, 0.2956, 0.6394], ["Mg", 0.409, 0.6664, 0.4972], ["Mg", 0.0428, 0.484, 0.8563], ["Mg", 0.9066, 0.5273, 0.5092], ["O", 0.1212, 0.6171, 0.984], ["Mg", 0.3787, 0.8742, 0.9115], ["O", 0.7336, 0.722, 0.9124], ["Al", 0.7105, 0.2136, 0.8727], ["Mg", 0.468, 0.8033, 0.8135], ["O", 0.5093, 0.8366, 0.6014], ["O", 0.9379, 0.7374, 0.9568], ["O", 0.3156, 0.2794, 0.9051], ["O", 0.0191, 0.5476, 0.4623], ["Al", 0.2528, 0.4791, 0.7282], ["Mg", 0.6376, 0.3093, 0.7795], ["O", 0.1629, 0.5453, 0.7631], ["Mg", 0.5787, 0.0077, 0.6083], ["O", 0.1666, 0.1265, 0.9805], ["O", 0.01, 0.1885, 0.5196], ["Mg", 0.7192, 0.871, 0.7805], ["O", 0.4033, 0.416, 0.8333], ["O", 0.2162, 0.5466, 0.6832], ["O", 0.3906, 0.9727, 0.7976], ["O", 0.9612, 0.9589, 0.8999], ["O", 0.012, 0.1921, 0.7376], ["Al", 0.0114, 0.3007, 0.5561], ["O", 0.7774, 0.4685, 0.9594], ["O", 0.0329, 0.4449, 0.5376], ["O", 0.4002, 0.5062, 0.7395], ["O", 0.5757, 0.2778, 0.8856], ["Mg", 0.0624, 0.6501, 0.6652], ["O", 0.4427, 0.0297, 0.8844], ["O", 0.0406, 0.6548, 0.8321], ["O", 0.316, 0.5334, 0.5209], ["O", 0.5047, 0.314, 0.958], ["Mg", 0.935, 0.3978, 0.639], ["Mg", 0.8812, 0.9877, 0.8458], ["Mg", 0.8489, 0.6048, 0.9299], ["Mg", 0.5528, 0.8535, 0.5395], ["O", 0.5121, 0.0264, 0.5536], ["O", 0.0154, 0.0374, 0.6151], ["O", 0.0634, 0.2895, 0.6594], ["O", 0.9021, 0.2961, 0.5927], ["Mg", 0.1572, 0.5849, 0.4974], ["O", 0.2638, 0.2799, 0.4625], ["Al", 0.583, 0.6875, 0.9052], ["Mg", 0.5953, 0.9612, 0.8673], ["Mg", 0.085, 0.0518, 0.5572], ["O", 0.7988, 0.9826, 0.96], ["O", 0.9107, 0.8136, 0.6095], ["Mg", 0.3806, 0.3643, 0.4966], ["Mg", 0.3072, 0.699, 0.6744], ["O", 0.8652, 0.4296, 0.6904], ["O", 0.7457, 0.1886, 0.4563], ["O", 0.1295, 0.2166, 0.582], ["O", 0.8387, 0.5935, 0.7631], ["Mg", 0.6113, 0.0729, 0.5104], ["Mg", 0.7404, 0.9683, 0.4541], ["Mg", 0.227, 0.7136, 0.7622], ["Mg", 0.3564, 0.9538, 0.7385], ["O", 0.2057, 0.5212, 0.8752], ["Mg", 0.6757, 0.9952, 0.6957], ["O", 0.2459, 0.7177, 0.4674], ["O", 0.8534, 0.845, 0.8145], ["Mg", 0.1591, 0.9319, 0.636], ["Mg", 0.1665, 0.2007, 0.9184], ["O", 0.3625, 0.2305, 0.5412], ["O", 0.226, 0.3281, 0.7333], ["O", 0.5459, 0.9574, 0.7362], ["O", 0.6042, 0.7354, 0.7753], ["Mg", 0.3641, 0.1452, 0.6688], ["Al", 0.6204, 0.2188, 0.6614], ["Mg", 0.6551, 0.3762, 0.9294], ["O", 0.0685, 0.9173, 0.8319], ["O", 0.6284, 0.1321, 0.9852], ["Mg", 0.9433, 0.3472, 0.9157], ["O", 0.4884, 0.7496, 0.9449], ["O", 0.993, 0.2198, 0.9503], ["O", 0.265, 0.9318, 0.5889], ["O", 0.5891, 0.6729, 0.5178], ["O", 0.4531, 0.5173, 0.46], ["Al", 0.8881, 0.9607, 0.5978], ["O", 0.7531, 0.0263, 0.6057], ["O", 0.3812, 0.8079, 0.5315], ["O", 0.7422, 0.0612, 0.8781]]}, "definitions": "The barrier for holes is the channel's valence edge less the insulator's, and that for electrons is the insulator's conduction edge less the channel's. By our own rule, the glass's valence edge passes over one filled level for every 20 anions, which in oxides usually puts it 0.2 to 0.7 eV under the highest, and with nitrogen can put it further. Its conduction edge passes over up to as many empty levels that are spread over fewer than ten atoms.", "run_times": ["r²SCAN and HSE06 on the channel's crystal in our DFT code (8 atoms): 44 s on 16 vCPUs (Intel Xeon).", "melt, quench and vibrations of the glass with PET-MAD, 6 runs (126 atoms): 2,616 to 4,400 s each on 4 vCPUs (AMD EPYC).", "r²SCAN relaxation of the glass in our DFT code, 6 runs (126 atoms): 61 to 354 s each on 16 vCPUs (AMD EPYC, Intel Xeon).", "levels of the glass in our DFT code, once with HSE06 and twice with dielectric-dependent PBE0, 6 runs (126 atoms): 252 to 393 s each on 16 vCPUs (AMD EPYC, Intel Xeon).", "melt and quench of the insulator on the channel with PET-MAD, 10 runs (272 atoms): 838 to 3,652 s each on 16 vCPUs (AMD EPYC, Intel Xeon).", "r²SCAN relaxation of the stack in our DFT code, 10 runs (272 atoms): 237 to 518 s each on 16 vCPUs (AMD EPYC, Intel Xeon)."]}